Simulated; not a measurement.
{"formula": "CdTe", "space_group": "F-43m", "property": "the electronic and static permittivities, Born charges and optical vibrations at Γ", "method": {"name": "the dielectric response, starting from the crystal as relaxed in PBE", "program": "our DFT code", "run_in": "PBE", "as_run": ["Our DFT code calculated the response to a field and the vibrations at Γ by perturbation theory in PBE, for the relaxed crystal. The k-mesh may be coarse for the vibrations. It wasn't refined further, since a small error in their forces would change the static permittivity by under 4%."], "by_quantity": ["birefringence: PBE, of the electrons alone, at long wavelengths; in size", "refractive index: PBE, of the electrons alone, at long wavelengths"], "in_general": "Perturbation theory gives the electronic permittivity and, except in most magnets, the Born charges. Where it can't take the ground state's functional, another stands in. Harmonic vibrations give the ions' part. Against measurements, r²SCAN's electronic permittivity was typically 5% off (HSE06's 2%), at worst 31% high or 66% low, and the top frequency 3%. Across 120 crystals, r²SCAN's static permittivity was typically 4% off below 20, and 21% above. Our DFT code gives the electrons' response and force constants. A repeat uses VASP. Our own scripts take slopes where runs give only forces or Berry phases, impose symmetry and sum rules, find the modes, and apply Gonze and Lee's formulas.", "caveats": ["In our tests r²SCAN's ε∞ was 7% above measurement in GaAs, but 29% in Cu₂O, whose band edge has d states."]}, "notes": ["Our DFT code calculated the response to a field and the vibrations at Γ by perturbation theory in PBE, for the relaxed crystal. The k-mesh may be coarse for the vibrations. It wasn't refined further, since a small error in their forces would change the static permittivity by under 4%."], "caution": "Some of these results are doubtful; see the notes after them.", "values": {"electronic_permittivity": 9.05, "static_permittivity": 12.6, "refractive_index": 3.007, "birefringence": 0, "lowest_optical_vibration_at_Γ_in_cm⁻¹": 130, "highest_vibration_at_Γ_without_the_longitudinal_shift_in_cm⁻¹": 130, "highest_vibration_at_Γ_with_the_longitudinal_shift_in_cm⁻¹": 154}, "structure": {"cell": {"a": 6.618}, "sites": [["Cd", "4a", 0, 0, 0], ["Te", "4c", 0.25, 0.25, 0.25]], "relaxed_in": "PBE", "starting_structure": "a measured one from the Crystallography Open Database"}, "notes_on_the_results": {"notes": ["Electronic permittivity ε∞, with the ions held: 9.05. Well below the gap and above the vibrations, the mean gives a refractive index of 3.007. In PBE, whose gaps are usually too narrow, the least direct gap is only 0.59 eV, so the index and the figures that follow from it may be too large. In our tests r²SCAN's ε∞ was 7% above measurement in GaAs, but 29% in Cu₂O, whose band edge has d states.", "Born charges in e, as means over directions: Cd +2.30, Te −2.30.", "Static permittivity, with the ions free and the cell held: 12.6. The ions' part comes from the vibration at 130 cm⁻¹, whose kinetic energy is 53% Cd and 47% Te.", "Optical vibrations at Γ, without the longitudinal shift, in cm⁻¹: 130* (×3). Those marked * are infrared-active. With the field that a long polar wave brings, the highest frequency in any direction is 154 cm⁻¹."], "on_the_method": {"caveats": ["In PBE, whose gaps are usually too narrow, the least direct gap is only 0.59 eV, so the index and the figures that follow from it may be too large."]}}, "run_times": {"this_calculation": ["Our DFT code, PBE DFPT Γ-point phonons, permittivity and Born charges with their ground state (2 atoms, 8×8×8 k-mesh, 10×10×10 non-uniform k-mesh for the field's response in a reduced basis): 86 s on 4 vCPUs (Intel Xeon)."]}}